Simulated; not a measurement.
{"formula": "PdV2O6", "space_group": "C2/c", "property": "large polarons", "method": {"name": "r²SCAN, by Fröhlich's model and Feynman's solution of it, from the band masses, the Born charges and the vibrations at Γ", "program": "dft", "known_error": "In our tests on six simple semiconductors and halides, the electrons' coupling lay within 20% of the value that follows from measurements in five (listed by Devreese, arXiv:cond-mat/0004497) and was half of it in CuCl (whose measured phonon we took from memory), and holes, edges of d or f bands and compounds of Pb, Bi or Po weren't tested."}, "notes": ["Masses are in electron masses, at the polar phonons' energy from each band edge, and α is the Fröhlich coupling. The model leaves out short-range forces, which can trap a carrier whatever its α.", "Here k is in the reciprocal vectors of the cell that is given."], "caution": "Some of these results are doubtful; see the notes after them.", "values": {"electron_frohlich_coupling": 1.21, "electron_polaron_binding_meV": 105, "electron_polaron_mass_m_e": 3.7, "hole_frohlich_coupling": 1.2, "hole_polaron_binding_meV": 104, "hole_polaron_mass_m_e": 3.0, "mean_longitudinal_polar_phonon_meV": 86}, "structure": {"cell": {"a": 10.116, "b": 8.434, "c": 5.916, "beta": 96.75}, "sites": [["Pd", "4e", 0, 0.0607, 0.25], ["V", "8f", 0.1991, 0.4038, 0.2287], ["O", "8f", 0.1351, 0.1081, 0.7385], ["O", "8f", 0.1426, 0.2191, 0.2374], ["O", "8f", 0.1453, 0.4905, 0.9598]], "relaxed_in": "r²SCAN", "starting_structure": "a calculated one from the Alexandria database"}, "ground_state": {"method": "r²SCAN", "program": "dft", "energy_above_hull_meV_per_atom": 21, "magnetic_order": "none"}, "notes_on_the_results": {"notes": ["ε∞ is 6.13 and ε₀ is 10.3, and 1/ε∞ − 1/ε₀, as a mean over directions, is 0.0651. The longitudinal polar modes that screen most lie between 37 and 121 meV. One mean stands for them only roughly.", "Electrons, at Γ: the conductivity mass is 3.0, and α uses ⟨√m⟩² = 2.1. Summed over the polar modes, α is 1.21, and with a mean phonon of 86 meV the length √(ħ/2mω) is 4.6 Å. The polaron is bound by 105 meV, and its mass is 3.7. So heavy a carrier, with so short a length, may really be a small polaron, which this model doesn't describe. Another valley at the zone-boundary point k = (0.5, 0.5, 0), 0.09 eV further from the gap, is left out.", "Holes, at Γ: the conductivity mass is 2.3, and α uses ⟨√m⟩² = 2.2. Summed over the polar modes, α is 1.20, and with a mean phonon of 85 meV the length √(ħ/2mω) is 4.5 Å. That is only a few atomic spacings, so the model's values are rough. The polaron is bound by 104 meV, and its mass is 3.0. With the band's anisotropy, the coupling adds to the polaron's mass, to first order, as α = 1.49 would in a round band. By direction and band, the masses run from about 1.2 to 4.5 or more, so one mass stands for them only roughly.", "Each band within 0.12 eV of an edge is calculated out to 0.4 Å⁻¹ from it, and interpolated smoothly between the calculated directions. The conductivity mass is from the carriers' mean squared speed in those bands, by Boltzmann's weights. Their kT is set to two fifths of the phonons' energy, so that a parabolic band's current would be carried at that energy.", "For the coupling and the range of masses, a band is taken as a parabola in each direction, which understates α and the polaron's mass where it flattens further out. Where it doesn't reach the phonons' energy, the parabola is fitted where it comes nearest to that, and is rough. In the coupling, a split-off band counts by its Boltzmann factor at 300 K, or is left out if it's over 0.04 eV away and flat in some direction. A polaron's mass is the conductivity mass times the factor that Feynman's whole solution gives for the ellipsoid that best fits its band.", "With so narrow a calculated gap, ε∞ and a light band's mass can be far off, and the polarons' values with them.", "The remaining notes are on the crystal's structure and ground state.", "Learned potentials relaxed some other structures of this formula and put them higher, and DFT didn't calculate them, so one may still be lower.", "In our tests on compounds of Rh, Ir, Pd, Pt or Au with oxygen or a halogen, so narrow a gap in r²SCAN was typically 45 to 65% narrower than HSE06's, which may itself be too wide."]}, "run_times": {"this_property": ["r²SCAN DFPT Γ-point phonons, permittivity and Born charges with their ground state (18 atoms, 180 k-points, further k-points of its own for the field's response): 1.8 min on 16 vCPUs (AMD EPYC).", "r²SCAN single point with band energies (18 atoms, 90 k-points, bands at 105 k-points): 32 s on 16 vCPUs (Intel Xeon).", "r²SCAN single point with band energies, 3 runs (18 atoms, 90 k-points, bands at 7 k-points): 21 to 30 s each on 4 vCPUs (Intel Xeon), summing to 72 s.", "Together these used 43 vCPU-minutes."]}}